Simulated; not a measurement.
{"property": "capture of carriers at a defect's level", "host": "zinc-blende GaAs", "formula": "GaAs", "space_group": "F-43m", "defect": "Mn on a site of Ga", "symbol": "Mn_Ga", "level": "(0/-1)", "series": ["Capture at the levels of Mn_Ga in zinc-blende GaAs", "Capture at the (0/-1) level of Mn_Ga in zinc-blende GaAs, alone and with a neighbouring defect", "Capture at the (0/-1) level of defects on a site of Ga in zinc-blende GaAs", "Capture at the (0/-1) level of Mn on a cation's site, in several hosts"], "method": "Every value is calculated by DFT, and not measured, in our plane-wave PAW DFT code. Each is under its method's name: the screened hybrid HSE06; DD-r²SCAN, which is r²SCAN with a share of 1/ε∞ = 0.086 of unscreened exact exchange; the middle-range hybrid HISS; or plain r²SCAN, whose gap is too narrow. The cell has 216 sites, on r²SCAN's lattice, with one mean-value k-point and smooth cutoffs centred on 360 eV (HSE06 and HISS) and 480 eV (DD-r²SCAN and r²SCAN). The defect's runs and the band edges take large frozen cores for As. Each charge's start came from a search of many sites, shapes and spins in r²SCAN and HSE06. HSE06 relaxed those starts. To find two states that a downhill path joins, one charge's structure is then given the other charge and relaxed. Each method relaxed both states at those spins, and followed each along the line through the minima, with closed shells kept unpolarised. Lower electronic states were searched for at both minima's structures, and not at the other points. The points take a looser SCF tolerance than the default, which moved a test's energy by under 0.2 meV. Where the carrier leaves its orbital on the defect, the difference of the two curves is extended as a straight line. Levels have Kumagai and Oba's correction (Phys. Rev. B 89, 195205), and count from that method's own band edges. The ions beyond the cell are added, as a second vibration that a point charge displaces, to the relaxation energies, Huang–Rhys factors, light, barriers and cross-sections. Cross-sections follow Alkauskas, Yan and Van de Walle (Phys. Rev. B 90, 075202), on each method's anharmonic curves. All take HSE06's electron–phonon coupling with the bands within 26 meV of the edge, uncorrected for the cell's charge, and a point charge's Sommerfeld factor at HSE06's harmonic mean mass. That analysis is by our own code. There is no spin–orbit coupling, dispersion term, vibrational entropy or narrowing of the gap by vibrations.", "lab_check": {"result": "This kind missed most of the marks that were set before it was compared with measurements. Only its levels passed. The figures are HSE06's, mostly for Si, Ge and GaN, and no gate oxide or silicon nitride was checked.", "levels": "Passed in HSE06 and DD-r²SCAN, and missed in the other two. 55 of 57 were found, and missed by 0.13 eV on average (10% of the gap), and by up to 0.67. DD-r²SCAN's missed by 0.13, HISS's by 0.18 and r²SCAN's by 0.28. Differences within a host missed by 0.14 eV, which is 90% of their mean size, though those over 0.2 eV had the right sign in 93% of pairs. The only three in oxides (Ga₂O₃ and ZnO) were all about 0.4 eV too shallow (34 to 71% of their depth). HSE06's gaps of GaN and AlN are 8% too narrow, and the other hybrids' 5 to 16% too wide. Oxides' gaps may be further off.", "relaxation_energies": "Missed. 20 were too large by 0.17 eV on average (53% of the measured mean), as an offset and not a factor, and the other hybrids' were larger still. In GaN about 0.07 eV of that comes from how the measured ones are defined. Changes within a host were good to 28%, and those over 0.1 eV had the right sign in 96% of pairs. Ten phonon energies were 37% too low, largely as they leave out the ions beyond the cell.", "light": "Missed. All 16 energies were too low, by 0.45 eV on average (17%; DD-r²SCAN's missed by 12% and HISS's by 11%) and by up to 1.3 in ZnO, though changes over 0.2 eV within a host all had the right sign. Ten widths in GaN were within 11% on average, but their order was unreliable.", "cross_sections": "Missed badly. 30 of 44 got a value. The 16 that release under three times their relaxation energy were off by a median factor of 10, and by up to 10⁵. The other 14 were off by a median factor of about 6,000, and by up to 10¹⁰ or more, nearly all too low, as were all 7 at attractive centres.", "barriers": "Missed. The cross-sections' own had a value for only 11, which missed by 0.02 eV on average, or as much as their size. Of the 16 classical barriers on the curves, 8 were under 0.1 eV, and the rest were 0.12 to 2.3 eV. So a high barrier or a small cross-section here doesn't show that the real capture is slow."}, "known_error": "A random sample, of 69 levels of 25 defects, was repeated in HSE06 in a cell about twice as large, at one k-point. In gaps over 2 eV the levels moved by 0.3% of the gap on average, the relaxation energies by 1.5% of their mean and the barriers by 5% of theirs. In narrower gaps those were 1.3%, 7% and 27%, the last mostly in a few cases. Cross-sections typically moved under twofold, but at worst by over 10⁵ (in Ge). By the later, fuller set of those repeats, about one in nine distances between the minima, and one in seven Huang–Rhys factors, moved by 10% or more. Searching 26 crossings in all coordinates changed their barriers by about 20% of their mean, and lowered 5 by over 0.1 eV. In a small cell, VASP's HSE06 repeated 172 sums of the two relaxation energies to 0.3% of their mean in the wider gaps, and to 0.5% in the narrower. In one more it ended in another electronic state, and was 55% higher. A barrier that rests on an extended curve is rough. Searching 47 defects again, with three times the random moves, found a state that was over 0.1 eV lower at 5 of their 154 stable charges (3%), all in oxides.", "definitions": "Q is the mass-weighted distance along the straight line from the higher charge's minimum (x = 0) to the lower's (x = 1). A charge's relaxation energy is its energy at the other's structure above its own minimum. Its phonon energy is from the cell's curvature along Q about that minimum, and its Huang–Rhys factor counts the phonons in its relaxation. A barrier on the curves is the least classical energy at which the two states meet, with the carrier at its band's edge. Tunnelling or a crossing off the line can make a real activation energy far lower, and a repulsive centre's field adds to it. Marcus's is (released − λ)²/4λ, for the mean relaxation energy λ, where the two are within twofold. A capture is inverted if it releases more than the final charge's relaxation energy. Light's energies are vertical ones, between the level and that band's edge. They're given where they lie in the gap and both charges keep the carrier on the defect, and don't show that it glows. A width is at half height, for a Gaussian. It takes one vibration along the line for all those in the cell, and so is narrower than they would give wherever soft and stiff ones both take part. A cross-section is for direct capture by many phonons alone, into one final structure, and is the coefficient over √(3kT/m), with the density-of-states mass. It leaves out capture through excited or hydrogen-like states, other vibrations, Auger capture and light, so a real one can be far larger. The carrier is taken to be in its band, though many oxides trap holes by themselves. A host's atom between the sites, with an empty site beside it, has sometimes just swung aside by about 1 Å, with its bonds whole. A small v is a vacancy.", "notes_with_values_in_HSE06_unless_they_name_another_method": ["Some of these results are doubtful; see the notes after them."], "band_gap_eV": {"HSE06": 1.35, "DD-r²SCAN": 1.35, "HISS": 1.72, "r²SCAN": 0.96}, "level_above_valence_band_eV": {"HSE06": 0.13, "DD-r²SCAN": 0.2, "HISS": 0.12, "r²SCAN": 0.15}, "distance_between_the_minima_u½Å": {"HSE06": 1.06, "DD-r²SCAN": 1.06, "HISS": 1.05, "r²SCAN": 1.11}, "longest_move_of_an_atom_Å": {"HSE06": 0.04, "DD-r²SCAN": 0.04, "HISS": 0.04, "r²SCAN": 0.04}, "part_of_each_relaxation_energy_from_ions_beyond_the_cell_eV": 0.01, "states": [{"charge": 0, "net_spin_μB": 4, "structure_in_HSE06": "One Mn lies on a 4-fold site of Ga, with 4 As at 2.50 to 2.52 Å.", "relaxation_energy_eV": {"HSE06": 0.04, "DD-r²SCAN": 0.04, "HISS": 0.04, "r²SCAN": 0.04}, "phonon_energy_meV": {"HSE06": 14, "DD-r²SCAN": 14, "HISS": 15, "r²SCAN": 14}, "Huang_Rhys_factor": {"HSE06": 2.2, "DD-r²SCAN": 2.3, "HISS": 2.3, "r²SCAN": 2.4}}, {"charge": -1, "net_spin_μB": 5, "structure_in_HSE06": "One Mn lies on a 4-fold site of Ga, with 4 As at 2.51 Å.", "relaxation_energy_eV": {"HSE06": 0.05, "DD-r²SCAN": 0.05, "HISS": 0.05, "r²SCAN": 0.05}, "phonon_energy_meV": {"HSE06": 16, "DD-r²SCAN": 16, "HISS": 18, "r²SCAN": 15}, "Huang_Rhys_factor": {"HSE06": 2.5, "DD-r²SCAN": 2.5, "HISS": 2.7, "r²SCAN": 2.6}}], "electron_capture": {"reaction": "Mn_Ga(0) + e⁻ → Mn_Ga(-1)", "centre": "neutral", "energy_released_eV": {"HSE06": 1.22, "DD-r²SCAN": 1.15, "HISS": 1.6, "r²SCAN": 0.81}, "barrier_rests_on_an_extended_curve_in": "HSE06, DD-r²SCAN and HISS", "barrier_on_the_curves_eV": {"HSE06": "over 2.5", "DD-r²SCAN": "over 2.5", "HISS": "over 2.5", "r²SCAN": 1.6}, "Marcus's_barrier_eV": {"HSE06": "over 2.5", "DD-r²SCAN": "over 2.5", "HISS": "over 2.5", "r²SCAN": "over 2.5"}, "emitted_light_eV": {"HSE06": 1.18, "DD-r²SCAN": 1.1, "HISS": 1.55, "r²SCAN": 0.76}, "its_width_at_0_K_eV": {"HSE06": 0.08, "DD-r²SCAN": 0.08, "HISS": 0.09, "r²SCAN": 0.08}, "absorbed_light_that_frees_the_carrier_eV": {"HSE06": 1.26, "DD-r²SCAN": 1.19, "HISS": 1.64, "r²SCAN": 0.85}, "doubts_on_the_cross_section": "In HSE06 the capture releases over three times its relaxation energy, where one vibration gives far too little, and other routes usually take over.", "direct_multiphonon_cross_section_at_300_K_cm²": {"HSE06": "under 1e-24", "DD-r²SCAN": "under 1e-24", "HISS": "under 1e-24", "r²SCAN": "under 1e-24"}, "in_HSE06": {"coupling_eV_per_u½Å": 0.0012, "coupling_taken_at": "Mn_Ga(0)", "Sommerfeld_factor_at_300_K": 1.0}}, "hole_capture": {"reaction": "Mn_Ga(-1) + h⁺ → Mn_Ga(0)", "centre": "attractive", "energy_released_eV": {"HSE06": 0.13, "DD-r²SCAN": 0.2, "HISS": 0.12, "r²SCAN": 0.15}, "barrier_rests_on_an_extended_curve_in": "HSE06, DD-r²SCAN, HISS and r²SCAN", "barrier_on_the_curves_eV": {"HSE06": 0.06, "DD-r²SCAN": 0.18, "HISS": 0.04, "r²SCAN": 0.08}, "Marcus's_barrier_eV": {"HSE06": 0.04, "DD-r²SCAN": 0.14, "HISS": 0.02, "r²SCAN": 0.06}, "emitted_light_eV": {"HSE06": 0.09, "DD-r²SCAN": 0.16, "HISS": 0.07, "r²SCAN": 0.1}, "its_width_at_0_K_eV": {"HSE06": 0.07, "DD-r²SCAN": 0.07, "r²SCAN": 0.07}, "absorbed_light_that_frees_the_carrier_eV": {"HSE06": 0.17, "DD-r²SCAN": 0.25, "HISS": 0.17, "r²SCAN": 0.19}, "no_cross_section": "No usable electron–phonon coupling was obtained."}, "agreement_between_methods": {"the_level_lies": {"in the gap's lower half": "HSE06, DD-r²SCAN, HISS and r²SCAN"}, "the_lower_barrier_on_the_curves_is": {"the hole's": "HSE06, DD-r²SCAN, HISS and r²SCAN"}, "the_electron's_capture_is": {"inverted": "HSE06, DD-r²SCAN, HISS and r²SCAN"}, "the_hole's_capture_is": {"inverted": "HSE06, DD-r²SCAN, HISS and r²SCAN"}, "range_of_λ_among_the_hybrids_as_percent_of_its_mean": 10}, "atoms_in_HSE06": {"orbital_that_takes_the_carrier": "By Löwdin's projections at x = 0.5 and one k-point, which can make like atoms differ, it has 12% on As4 (mostly p), and 33% on the half of the atoms that is furthest from the defect.", "bonds_and_near_distances_that_change_most_Å_from_0_to_-1": ["As3–Ga1 2.451 → 2.423", "Ga2–As2 2.448 → 2.423", "Ga3–As4 2.443 → 2.423", "Ga4–As4 2.440 → 2.423", "Ga5–As1 2.439 → 2.423", "As5–Ga3 2.467 → 2.452"], "columns": "atom | place at x = 0, in Å from the defect's middle | move to x = 1, in Å | moments at x = 0 and 1, in μB | Bader charges likewise", "nearest_atoms": ["Mn1 | 0.00 0.00 0.00 | 0.01 0.00 0.00 | 4.41 4.50 | 0.97 0.97", "As1 | -1.43 1.45 -1.44 | -0.01 0.00 -0.01 | 0.03 0.05 | -0.91 -0.91", "As2 | -1.44 -1.42 1.47 | -0.01 -0.02 -0.02 | 0.02 0.05 | -0.89 -0.91", "As3 | 1.47 -1.42 -1.44 | -0.02 -0.02 -0.01 | 0.01 0.05 | -0.89 -0.91", "As4 | 1.46 1.45 1.46 | -0.01 0.01 -0.01 | -0.06 0.05 | -0.85 -0.91", "Ga1 | 0.02 -2.81 -2.83 | 0.01 -0.02 -0.01 | 0.00 0.01 | 0.81 0.81", "Ga2 | -2.83 -2.82 0.02 | 0.00 -0.01 0.01 | 0.00 0.01 | 0.81 0.81", "Ga3 | 0.00 2.83 2.83 | 0.04 0.01 0.01 | 0.00 0.01 | 0.81 0.81", "Ga4 | 2.84 2.84 -0.01 | 0.00 0.01 0.04 | 0.00 0.01 | 0.81 0.81", "Ga5 | -2.84 0.04 -2.84 | 0.01 0.00 0.00 | 0.01 0.01 | 0.81 0.81", "As5 | 1.42 4.26 4.25 | 0.00 0.01 0.01 | -0.03 0.01 | -0.80 -0.82"]}, "curves_in_HSE06": {"columns": "x | Q in u½Å | the cell's energy in eV above its own minimum, of Mn_Ga(0) | of Mn_Ga(-1). Brackets mark a point that the curve leaves out, as one charge's electrons are changing their state there or before it, and a dash one that wasn't obtained.", "points": ["-9.80 | -10.40 | 2.590 | (3.571)", "-7.18 | -7.62 | 1.397 | 2.110", "-4.74 | -5.04 | 0.606 | 1.065", "-2.32 | -2.47 | 0.143 | 0.364", "0.00 | 0.00 | 0.000 | 0.033", "0.25 | 0.27 | 0.001 | 0.019", "0.50 | 0.53 | 0.006 | 0.008", "0.75 | 0.80 | 0.014 | 0.002", "1.00 | 1.06 | 0.025 | 0.000", "3.03 | 3.21 | (0.189) | 0.142", "5.15 | 5.47 | – | 0.605", "7.29 | 7.74 | – | 1.405", "9.51 | 10.09 | – | 2.604"]}, "host_crystal": {"primitive_cell_Å": ["2.8340 -2.8341 0.0000", "-2.8340 0.0000 -2.8340", "2.8340 2.8341 0.0000"], "supercell_matrix": [[3, 6, 3], [3, 0, 3], [3, 0, -3]], "nearest_image_Å": 17, "means_over_directions_in_r²SCAN": {"optical_permittivity": 11.67, "static_permittivity": 13.6, "mean_longitudinal_optical_phonon_meV": 36}, "masses_of_one_band_and_valley_in_HSE06": {"electron": {"density_of_states": 0.061, "harmonic_mean": 0.061}, "hole": {"density_of_states": 0.58, "harmonic_mean": 0.13}}}, "notes_on_the_results": {"notes_with_values_in_HSE06_unless_they_name_another_method": ["In HSE06, DD-r²SCAN, HISS and r²SCAN the carrier's orbital reaches across much of the cell, so its values may depend on the cell's size.", "In this host bonds that should be equal can come out slightly unequal. "]}, "run_times": ["HSE06 relaxation and search for lower electronic states in our DFT code, 3 runs (216 atoms): 50 to 63 s each on one H100.", "HSE06 in our DFT code: both charges' relaxations, the points of both curves, and the searches for lower electronic states (216 atoms): 505 s on one H100.", "HSE06 relaxation of the perfect supercell, and band edges in the primitive cell, in our DFT code (216 atoms): 17 s on one H200.", "HSE06 electron–phonon couplings with the band edges in our DFT code (216 atoms): 206 s on one H100.", "DD-r²SCAN in our DFT code: both charges' relaxations, the points of both curves, and the searches for lower electronic states (216 atoms): 676 s on one H100.", "DD-r²SCAN relaxation of the perfect supercell, and band edges in the primitive cell, in our DFT code (216 atoms): 18 s on one H200.", "HISS in our DFT code: both charges' relaxations, the points of both curves, and the searches for lower electronic states (216 atoms): 458 s on one H100.", "HISS relaxation of the perfect supercell, and band edges in the primitive cell, in our DFT code (216 atoms): 28 s on one H200.", "r²SCAN in our DFT code: both charges' relaxations, the points of both curves, and the searches for lower electronic states (216 atoms): 4,452 s on 32 vCPUs (Intel Xeon).", "r²SCAN relaxation of the perfect supercell, and band edges in the primitive cell, in our DFT code (216 atoms): 35 s on 32 vCPUs (AMD EPYC)."]}